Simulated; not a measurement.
{"formula": "RbHTe", "space_group": "Amm2", "property": "relaxed structure and formation energy", "method": {"name": "r²SCAN+rVV10", "program": "dft"}, "notes": ["A learned potential took the relaxation's first steps, and DFT finished it. No distortion of lower symmetry was looked for, except any that an order of spins or orbitals brings, so the crystal may be unstable against one.", "The values with spin–orbit coupling rest on a further run, with no atom moved. All the others leave it out.", "The hull is built from a list of measured and predicted phases of these elements, in the same method. Most of those were relaxed by a learned potential and then loosely by DFT, which in a few left the potential's cell as it was.", "The formation energy leaves out zero-point energy, which matters with so much hydrogen.", "A label such as Rb1 counts that element's sites, in the structure's order.", "The formation energy is relative to bcc Rb, H₂ molecules and trigonal Te.", "Without spin–orbit coupling, a narrow gap in r²SCAN+rVV10 of a compound of Sb, Te, Hg or Tl can be too wide as well as too narrow.", "With spin–orbit coupling a gap in r²SCAN+rVV10 is usually too narrow, so it needn't be nearer the real one than the gap without."], "caution": "Some of these results are doubtful; see the notes after them.", "structure": {"cell": {"a": 6.424, "b": 5.845, "c": 10.003}, "sites": [["Rb", "2a", 0, 0, 0], ["Rb", "2b", 0.5, 0, 0.3294], ["H", "4d", 0, 0.0644, 0.3034], ["Te", "4c", 0.2807, 0, 0.6645]], "relaxed_in": "r²SCAN+rVV10", "before_relaxation": {"source": "a calculated one from the Alexandria database", "space_group": "Amm2", "cell": {"a": 6.44, "b": 5.918, "c": 10.216}, "sites": [["Rb", "2a", 0, 0, 0], ["Rb", "2b", 0.5, 0, 0.332], ["H", "4d", 0, 0.0642, 0.2988], ["Te", "4c", 0.2788, 0, 0.666]]}}, "values": {"formation_energy_eV_per_atom": -0.68, "energy_above_hull_meV_per_atom": 10, "cohesive_energy_eV_per_atom": 2.57, "band_gap_eV": 0.66, "gap_is_direct": false, "least_direct_gap_eV": 1.14, "density_g_per_cm3": 3.79, "volume_Å3_per_atom": 31.3, "magnetic_order": "none", "formation_energy_with_spin_orbit_eV_per_atom": -0.677, "band_gap_with_spin_orbit_eV": 0.46, "least_direct_gap_with_spin_orbit_eV": 0.95, "dimensions_of_bonding": 3, "is_polar": true, "nearest_neighbours_Å": {"H–H": 0.75, "Te–Te": 2.82, "Rb–H": 3.06}, "neighbours": {"Rb1": "4 H (2 at 3.06 and 2 at 3.22 Å) and 6 Te at 3.81 Å", "Rb2": "4 H at 3.24 Å and 6 Te at 3.64 Å", "H": "1 H at 0.75 Å and 4 Rb (1 at 3.06, 1 at 3.22 and 2 at 3.24 Å)", "Te": "1 Te at 2.82 Å and 6 Rb (3 at 3.64 and 3 at 3.81 Å)"}, "lowest_mixture_of_other_formulas": [{"formula": "Rb2Te2", "space_group": "Pbam", "share_of_atoms": 0.667, "formation_energy_eV_per_atom": -1.033, "structure_is_from": "the Materials Project"}, {"formula": "H2", "space_group": "I4/mmm", "share_of_atoms": 0.333, "formation_energy_eV_per_atom": -0.004, "structure_is_from": "the Materials Project"}], "energy_above_that_mixture_meV_per_atom": 10}, "notes_on_the_results": {"notes": ["With a gap as narrow as this crystal's, r²SCAN+rVV10 can put the wrong valley lowest, as it does in Ge.", "Learned potentials relaxed some other structures of this formula and put them higher, and DFT didn't calculate them, so one may still be lower. The nearest is in space group P2_1/m, and is estimated to lie about 35 meV per atom higher.", "The relaxed crystal is itself among the listed phases, one from Alexandria.", "No moments survive from a start with parallel spins.", "The band gap is indirect, from Γ to a point near k = (0.5, 0.39, 0). The least direct gap lies at a point near k = (0.5, 0.62, 0). Here k is in the reciprocal axes of the conventional cell."], "on_the_method": {"known_error": "On compounds with a large volume per atom in our tests, it missed measured formation enthalpies by 0.06 eV per atom and volumes by 1.7% on average. Its competing phases and elements may have used any of our builds. Put on one zero, their energies agreed within 0.13 meV per atom in nine of ten, but about one magnetic run in fifty ended in another state."}}, "run_times": {"relaxation_and_ground_state": ["The learned potential PET-MAD, first guess at the structure, which DFT may not use (6 atoms): 11 s on 4 vCPUs (AMD EPYC).", "r²SCAN+rVV10 single point, 2 runs (6 atoms): 6 s (48 k-points, spin-polarised) and 13 s (60 k-points) on 4 vCPUs.", "r²SCAN+rVV10 relaxation (6 atoms, 96 k-points, 8 steps): 15 s on 4 vCPUs (AMD EPYC).", "r²SCAN+rVV10 relaxation (6 atoms, 192 k-points, 2 steps): 9 s on 16 vCPUs (Intel Xeon).", "r²SCAN+rVV10 single point with band energies, 2 runs (6 atoms, 135 k-points): 15 s (bands at 109 k-points) and 19 s (bands at 23 k-points) on 4 vCPUs.", "r²SCAN+rVV10+SOC single point with band energies, 2 runs (6 atoms, 60 k-points): 6 s (bands at 13 k-points) and 7 s (with a search for the band edges over many further k-points) on 16 vCPUs (AMD EPYC).", "Together these used 11 vCPU-minutes."]}}